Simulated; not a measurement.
{"formula": "Y2CuAuGe2", "space_group": "P3m1", "property": "relaxed structure and formation energy", "method": {"name": "r²SCAN", "program": "our DFT code", "known_error": "On alloys and other crystals with few anions or none in our tests, it missed measured formation enthalpies by 0.05 eV per atom and volumes by 1.5% on average. Its competing phases and elements may have used any of our builds. Put on one zero, their energies agreed within 0.13 meV per atom in nine of ten, but about one magnetic run in fifty ended in another state."}, "notes": ["A learned potential took the relaxation's first steps, and DFT finished it. No distortion of lower symmetry was looked for, except any that an order of spins or orbitals brings, so the crystal may be unstable against one.", "The values with spin–orbit coupling rest on a further run, with no atom moved. All the others leave it out. In our tests on six compounds, our DFT code and VASP differed by 0.01 eV per atom on average in the coupling's effect on the formation energy.", "The hull is built from a list of measured and predicted phases of these elements, in the same method. Most of those were relaxed by a learned potential and then loosely by DFT, which in a few left the potential's cell as it was.", "In our tests the cohesive energies of 22 transition metals missed by 0.4 eV per atom on average, and a compound carries its elements' errors in proportion.", "The states at the Fermi level are averaged over about 0.1 eV.", "A label such as Y1 counts that element's sites, in the structure's order.", "The formation energy is relative to hcp Y (ferromagnetic in r²SCAN, unlike the real metal; the moments lower that metal by about 40 meV per Y atom), fcc Cu, fcc Au and diamond Ge.", "Our list of phases has no other structure of this formula, so none was compared."], "structure": {"cell": {"a": 4.34, "c": 7.337}, "sites": [["Y", "1a", 0, 0, 0], ["Y", "1a", 0, 0, 0.4919], ["Cu", "1b", "1/3", "2/3", 0.2106], ["Au", "1c", "2/3", "1/3", 0.7117], ["Ge", "1b", "1/3", "2/3", 0.7897], ["Ge", "1c", "2/3", "1/3", 0.2703]], "relaxed_in": "r²SCAN", "before_relaxation": {"source": "a calculated one from the Open Quantum Materials Database", "space_group": "P3m1", "cell": {"a": 4.384, "c": 7.326}, "sites": [["Y", "1a", 0, 0, 0], ["Y", "1a", 0, 0, 0.4914], ["Cu", "1b", "1/3", "2/3", 0.2164], ["Au", "1c", "2/3", "1/3", 0.7121], ["Ge", "1b", "1/3", "2/3", 0.7908], ["Ge", "1c", "2/3", "1/3", 0.27]]}}, "values": {"formation_energy_eV_per_atom": -0.826, "energy_above_hull_meV_per_atom": 17, "cohesive_energy_eV_per_atom": 4.71, "band_gap_eV": 0.0, "states_at_fermi_level_per_eV_per_atom": 0.14, "unenhanced_sommerfeld_coefficient_mJ_per_K2_per_mol_of_atoms": 0.34, "density_g_per_cm3": 8.1, "volume_Å3_per_atom": 19.95, "magnetic_order": "none", "formation_energy_with_spin_orbit_eV_per_atom": -0.838, "band_gap_with_spin_orbit_eV": 0.0, "states_at_fermi_level_with_spin_orbit_per_eV_per_atom": 0.15, "dimensions_of_bonding": 3, "is_polar": true, "nearest_neighbours_Å": {"Cu–Ge": 2.54, "Au–Ge": 2.57, "Y–Ge": 2.94, "Y–Au": 2.98}, "neighbours": {"Y1": "6 Ge (3 at 2.94 and 3 at 3.20 Å), 3 Cu at 2.94 Å, 3 Au at 3.28 Å and 1 Y at 3.61 Å", "Y2": "3 Au at 2.98 Å, 6 Ge (3 at 2.99 and 3 at 3.32 Å), 3 Cu at 3.25 Å and 1 Y at 3.61 Å", "Cu": "4 Ge (3 at 2.54 and 1 at 3.09 Å) and 6 Y (3 at 2.94 and 3 at 3.25 Å)", "Au": "4 Ge (3 at 2.57 and 1 at 3.24 Å) and 6 Y (3 at 2.98 and 3 at 3.28 Å)", "Ge1": "3 Au at 2.57 Å, 6 Y (3 at 2.94 and 3 at 3.32 Å) and 1 Cu at 3.09 Å", "Ge2": "3 Cu at 2.54 Å, 6 Y (3 at 2.99 and 3 at 3.20 Å) and 1 Au at 3.24 Å"}, "lowest_mixture_of_other_formulas": [{"formula": "YAuGe", "space_group": "P6_3mc", "share_of_atoms": 0.5, "formation_energy_eV_per_atom": -0.919, "structure_is_from": "the Materials Project"}, {"formula": "YCuGe", "space_group": "P6_3/mmc", "share_of_atoms": 0.5, "formation_energy_eV_per_atom": -0.766, "structure_is_by_analogy": true}], "energy_above_that_mixture_meV_per_atom": 17}, "notes_on_the_results": {"notes": ["No lower state came from starting with parallel spins.", "It has no gap, as the valence and conduction bands overlap, by at least 0.57 eV.", "With spin–orbit coupling it has no gap, as the valence and conduction bands overlap by at least 0.51 eV. Without it there is none, as they overlap by at least 0.57 eV. The two overlaps come from different k-points, so a change in them needn't all be the coupling's."]}, "run_times": {"relaxation_and_ground_state": ["The learned potential PET-MAD, first guess at the structure, which DFT may not use (6 atoms): 14 s on 4 vCPUs (Intel Xeon).", "Our DFT code, r²SCAN single point, 5 runs (6 atoms): from 9 s (81 k-points, spin-polarised) to 19 s (972 k-points) on 4 vCPUs (AMD EPYC), summing to 60 s.", "Our DFT code, r²SCAN relaxation (6 atoms, 375 k-points, 8 steps): 25 s on 4 vCPUs (AMD EPYC).", "Our DFT code, r²SCAN single point with band energies, 2 runs (6 atoms, 450 k-points): 12 s (bands at 9 k-points) and 25 s (bands at 237 k-points) on 4 vCPUs (AMD EPYC).", "Our DFT code, r²SCAN single point with band energies (6 atoms, 450 k-points, bands at 724 k-points): 23 s on 16 vCPUs (AMD EPYC).", "Our DFT code, r²SCAN single point with density of states (6 atoms, 196 k-points, 1,568-point k-mesh for the density of states): 16 s on 4 vCPUs (AMD EPYC).", "Our DFT code, r²SCAN+SOC single point with density of states (6 atoms, 196 k-points, 1,568-point k-mesh for the density of states): 20 s on 16 vCPUs (AMD EPYC).", "Our DFT code, r²SCAN+SOC single point with band energies (6 atoms, 196 k-points, bands at 9 k-points): 19 s on 4 vCPUs (AMD EPYC).", "Together these used 23 vCPU-minutes."]}}